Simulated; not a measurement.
{"formula": "PbMn3(BO3)4", "space_group": "R32", "property": "magnetic ground state among collinear orders", "method": {"name": "r²SCAN+U (U = 1.7 eV on Mn)", "program": "dft", "known_error": "On oxides and halides with a U in our tests, it told rightly whether a magnet has a net moment or is an antiferromagnet in 158 of 184, missed measured ordered moments by 0.3 μB on average, and gave an order to 10 of 11 that really have none. Its competing phases and elements may have used any of our builds. Put on one zero, their energies agreed within 0.13 meV per atom in nine of ten, but about one magnetic run in fifty ended in another state."}, "notes": ["The moments are spins alone, and a site's is that within a sphere whose radius is about 0.4 of its atom's shortest bond.", "A label such as O1 counts that element's sites, in the structure's order.", "The values with spin–orbit coupling rest on a further run, with no atom moved and the spins started along c. All the others leave it out.", "The polarisation is averaged over about 0.1 eV."], "caution": "Some of these results are doubtful; see the notes after them.", "structure": {"cell": {"a": 9.564, "c": 7.689}, "sites": [["Pb", "3a", 0, 0, 0], ["Mn", "9d", 0.5506, 0, 0], ["B", "3b", 0, 0, 0.5], ["B", "9e", 0.4442, 0, 0.5], ["O", "9e", 0.5906, 0, 0.5], ["O", "9e", 0.8558, 0, 0.5], ["O", "18f", 0.0268, 0.2177, 0.1983]], "relaxed_in": "r²SCAN+U (U = 1.7 eV on Mn)", "starting_structure": "a calculated one from the Alexandria database"}, "values": {"magnetic_order": "ferromagnetic", "kind_of_order_is_decided_in_this_method": false, "net_moment_μB_per_formula_unit": 11.0, "magnetisation_T": 0.63, "site_moments_μB": {"Mn": 3.26, "O1": -0.06}, "spin_polarisation_at_fermi_level_percent": 100, "whole_band_gap_of_the_insulating_spin_eV": 3.59, "with_spin_orbit": {"sizes_of_spin_moments_μB": {"Mn": 3.26}, "net_spin_moment_μB_per_formula_unit": 11.0}, "without_it_on_the_same_k_points": {"sizes_of_spin_moments_μB": {"Mn": 3.26}, "net_spin_moment_μB_per_formula_unit": 11.0}, "list_of_orders": [{"order": "parallel spins", "energy_meV_per_magnetic_atom": 0}, {"order": "spins opposed in none of the Mn–Mn pairs at 3.20 Å and 2/3 at 4.42 Å", "energy_meV_per_magnetic_atom": 18.9}, {"order": "spins opposed in 1/6 of the Mn–Mn pairs at 3.20 Å and 1/6 at 4.42 Å", "energy_meV_per_magnetic_atom": 26}, {"order": "spins opposed in 1/3 of the Mn–Mn pairs at 3.20 Å and 1/3 at 4.42 Å", "energy_meV_per_magnetic_atom": 40}, {"order": "spins opposed in all of the Mn–Mn pairs at 3.20 Å and 1/3 at 4.42 Å", "energy_meV_per_magnetic_atom": 124}]}, "ground_state": {"method": "r²SCAN+U", "program": "dft", "energy_above_hull_meV_per_atom": 64}, "notes_on_the_results": {"notes": ["By their coarse meshes of k-points, the list's energies can be several meV off.", "The magnetic order is undecided, since the lowest states are too close to rank with confidence. One of them has opposed spins and no net moment, and the values are for another.", "This is the lowest state found from ten collinear starts. The list's distances and energies, per Mn, are from rougher runs with fewer k-points, on the structure relaxed from parallel spins. With the two compared states relaxed and with the full k-points, the best other state (spins opposed in 1/3 of the pairs at 3.20 Å and all at 4.42 Å) lies 2.4 meV per Mn higher. The list leaves out further states, from +40 up.", "The best other state, which lay at +40 meV per Mn in the rougher runs, has relaxed into a structure that differs from the ground state's by a strain of up to 2.6% and shifts of up to 0.09 Å. A start with parallel spins that is relaxed from there reaches no clearly lower form.", "The electrons with a U may settle in several states, and this is the lowest that a search found in this cell.", "It is a half-metal, with its gap in the minority spin.", "The crystal comes out as a metal with its U, which suits insulators: a U favours moments, and an order of charges or orbitals that would open a gap can be missed."]}}